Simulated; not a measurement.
{"material": "amorphous SiO₂/largely crystalline HfO₂ with an oxide layer of 75% La and 25% Sn", "family": "dipole layers between amorphous silica and largely crystalline hafnia", "design": {"dopant": "Sn", "codopant": "La", "share": 75}, "added_cations_1e14_per_cm2": {"La": 5.44, "Sn": 1.81}, "method": "Learned potentials made this structure. NEP89 quenched the two films, and PET-MAD relaxed them, and then, with every mass set to 25 u, melted the middle of the stack at 5000 K, held it at 3200 K for 4.5 ps, cooled it to 1400 K in 9 ps and then to 100 K, and relaxed it. r²SCAN at 500 eV (PAW, Γ point, dipole correction) then relaxed it for up to 12 steps, towards 0.12 eV/Å. Atoms tagged 0 stayed where the potentials put them, and those tagged 2 moved as one body. The undoped stacks' and crystalline oxides' values were calculated beforehand in the DFT code, with the same PAW files. A threshold shift is the vacuum step of a blank, which is the same stack with a layer of HfO₂, less this stack's.", "check_against_measurements": "This method missed its check: for six elements, differences between mean shifts were 0.32 V off, where 0.25 was allowed and predicting no change gives 0.44. That supports a large change's direction, and not its size. The other quantities are unchecked. No measured shift was compared for Sn.", "limits": "There is no silicon channel, gate metal or fixed charge, and the layer was put at the interface by hand. The potentials have no explicit long-range electrostatics. PET-MAD's energies favour large dipoles more than r²SCAN's do, so it probably exaggerates differences between layers. The slab's free faces can set its gap. The melt's height is fixed by an assumed volume for each oxide, which the added thickness mostly repeats.", "note": "This is one small glass. Its step scatters from glass to glass by 0.6 to 1.2 V, depending on the layer, so only the mean of many is a prediction. A state's shares are as the DFT code divides it among the atoms, and another division would give other shares.", "zero_of_the_shifts": "The blank only adds HfO₂ to HfO₂, which should shift nothing, yet its vacuum step lies 0.26 ± 0.05 V from that of the stack with no layer, for an unknown cause. So the zero of these shifts is unsure by about that much, and those from the blank were mostly more negative than the measured ones.", "threshold_shift_of_all_cells_V": {"mean": -0.511, "standard_error": 0.065, "cells": 123, "mean_from_the_stack_with_no_layer": -0.237}, "r2SCAN": {"vacuum_step_hafnia_less_silica_eV": -0.703, "slab_gap_eV": 3.108, "highest_filled_state_shares": {"O": 0.95, "Si": 0.0, "Hf": 0.02, "La": 0.02, "Sn": 0.01}, "lowest_empty_state_shares": {"O": 0.58, "Si": 0.01, "Hf": 0.04, "La": 0.05, "Sn": 0.31}, "threshold_shift_V": -1.224, "largest_force_left_eV_per_angstrom": 1.774, "dopants": {"La": {"effective_coordination_number": 5.97, "oxygen_bond_angstrom": 2.471, "share_of_its_oxygens_on_Si": 0.47, "share_of_its_oxygens_on_Hf": 0.47}, "Sn": {"effective_coordination_number": 4.44, "oxygen_bond_angstrom": 2.026, "share_of_its_oxygens_on_Si": 0.11, "share_of_its_oxygens_on_Hf": 0.56}}, "Si_O_Si_bridges": 42, "oxygens_on_one_Si": 11, "O_O_bonds": 0}, "structure_from_the_learned_potentials": {"cell_angstrom": [10.5, 10.5, 29.0], "elements": "O O O O Si O O Si Si Si O O Si O O O O Si Si O O O O O Si Si O Si O O O O O Si Si Si O Si Si Si Si O O O O O O Si O O O O O O O O O O Si Si Si O O Si O O Si O O O Si O O O O O Hf O O Hf O O O O Hf O O O O O O O Hf O Hf O Hf O O Hf O O Hf Hf Hf Hf O Hf Hf O O Hf O O Hf O O O O O O Hf Hf O Hf O O O O O Hf Hf Hf O O Hf O Hf O O Hf O O O O La Sn La O O O O O O La La O O La O Sn O O La O", "tags": "101101000001100010010001011001010111111110001101100101011110111010010001211112222122122111112211122211121112211212122121211121121212222212211222111111111111111111111", "positions_angstrom": [[2.728, 7.229, 9.638], [8.428, 9.501, 7.302], [1.273, 2.483, 9.498], [0.832, 5.989, 13.267], [6.46, 1.243, 5.826], [7.31, 8.317, 9.636], [7.334, 5.438, 5.543], [0.918, 10.482, 6.34], [5.293, 10.36, 8.07], [8.407, 6.592, 6.001], [3.147, 2.494, 5.909], [0.995, 3.702, 11.942], [6.429, 8.126, 11.026], [2.041, 4.934, 5.879], [6.105, 4.55, 7.792], [6.341, 0.931, 7.418], [5.164, 10.483, 9.662], [0.314, 2.493, 8.152], [7.405, 8.448, 7.998], [1.777, 9.75, 10.328], [0.814, 1.424, 7.062], [8.409, 8.034, 5.17], [5.873, 8.886, 7.609], [4.704, 5.413, 9.791], [0.693, 5.272, 6.747], [6.152, 0.412, 10.874], [5.431, 1.444, 11.907], [3.574, 0.929, 5.954], [9.287, 2.164, 8.546], [5.326, 2.951, 9.83], [3.861, 0.274, 7.43], [3.037, 9.95, 12.878], [2.281, 0.068, 5.442], [0.609, 9.505, 9.213], [2.651, 6.057, 16.21], [1.529, 5.355, 12.032], [3.103, 5.772, 11.817], [1.194, 6.801, 9.423], [9.018, 1.319, 9.906], [9.628, 3.44, 12.201], [1.673, 10.032, 12.012], [7.872, 6.982, 7.493], [10.147, 10.115, 5.391], [5.003, 0.852, 5.156], [6.462, 9.597, 11.747], [0.098, 7.986, 9.542], [0.218, 3.897, 7.411], [4.88, 2.931, 11.426], [3.26, 2.834, 11.278], [9.927, 5.966, 5.976], [1.153, 6.205, 7.974], [4.859, 7.717, 10.922], [7.592, 0.254, 5.165], [0.489, 9.202, 12.764], [3.555, 4.084, 7.919], [7.483, 0.969, 10.171], [0.417, 6.067, 18.258], [9.025, 4.783, 11.672], [1.722, 2.437, 11.072], [6.264, 4.364, 6.161], [3.855, 6.53, 10.547], [9.887, 10.47, 9.652], [0.795, 5.816, 10.628], [4.898, 4.13, 8.833], [9.502, 2.194, 11.158], [6.743, 2.852, 5.711], [3.355, 4.049, 6.294], [2.046, 0.746, 15.533], [0.94, 9.397, 7.544], [4.732, 4.597, 5.605], [8.635, 9.6, 5.693], [7.071, 7.086, 12.024], [4.641, 9.566, 22.029], [9.666, 0.692, 16.232], [4.137, 5.89, 15.56], [3.277, 2.312, 18.078], [9.818, 4.294, 18.367], [7.41, 0.819, 23.789], [2.112, 9.564, 21.823], [0.87, 2.566, 23.411], [7.41, 7.822, 23.8], [6.045, 4.208, 19.495], [7.409, 4.315, 23.795], [4.966, 4.32, 23.837], [4.594, 0.654, 18.569], [4.966, 7.814, 23.84], [4.645, 2.568, 22.024], [8.296, 7.872, 20.071], [8.58, 0.783, 20.088], [3.217, 4.347, 20.156], [3.064, 6.246, 17.884], [5.715, 6.66, 18.532], [6.115, 2.566, 23.418], [9.888, 9.565, 22.032], [8.353, 6.096, 16.001], [0.753, 4.201, 19.844], [7.137, 2.531, 19.608], [4.968, 0.818, 23.84], [7.361, 6.075, 21.84], [6.113, 9.566, 23.421], [5.96, 2.046, 17.869], [3.294, 7.73, 20.062], [9.825, 0.852, 18.21], [0.864, 6.066, 23.414], [2.013, 2.603, 19.699], [1.722, 9.597, 19.738], [9.512, 7.763, 16.432], [3.527, 7.816, 22.308], [6.109, 6.067, 23.421], [0.679, 2.56, 17.805], [0.766, 0.911, 19.769], [8.774, 7.818, 22.322], [5.424, 9.229, 19.249], [7.359, 9.568, 21.836], [7.088, 5.897, 19.733], [4.644, 6.068, 22.021], [10.222, 4.32, 23.842], [6.741, 4.657, 15.844], [2.163, 7.819, 23.787], [6.0, 0.92, 20.088], [9.89, 6.07, 22.028], [1.927, 5.995, 19.693], [7.219, 9.729, 19.823], [3.293, 0.828, 20.204], [3.53, 4.317, 22.306], [2.978, 9.667, 18.216], [8.531, 4.296, 20.14], [2.116, 2.569, 21.823], [6.804, 0.449, 15.0], [2.163, 4.313, 23.78], [4.245, 7.991, 18.214], [3.532, 0.816, 22.306], [8.778, 4.318, 22.32], [10.223, 0.818, 23.84], [9.892, 2.57, 22.028], [0.868, 9.564, 23.413], [0.726, 7.8, 19.993], [8.78, 0.818, 22.318], [2.163, 0.814, 23.777], [6.77, 7.583, 15.787], [9.775, 7.707, 18.475], [2.114, 6.073, 21.827], [10.221, 7.814, 23.844], [7.365, 2.572, 21.834], [4.987, 9.748, 16.8], [9.41, 6.972, 12.306], [2.184, 2.56, 16.317], [5.905, 5.773, 13.861], [4.027, 2.643, 15.447], [8.022, 9.762, 17.943], [8.381, 6.001, 18.205], [5.404, 4.005, 12.446], [9.454, 4.432, 16.378], [1.973, 4.562, 16.26], [4.951, 4.235, 17.306], [8.225, 2.485, 15.54], [1.337, 1.156, 11.918], [8.58, 2.554, 18.148], [4.322, 0.6, 14.454], [0.251, 9.491, 18.162], [6.928, 9.46, 16.26], [9.382, 2.932, 13.668], [8.326, 6.09, 14.078], [0.681, 9.318, 15.374], [1.945, 7.444, 15.844]]}, "structure_after_r2SCAN": {"cell_angstrom": [10.5, 10.5, 29.0], "elements": "O O O O Si O O Si Si Si O O Si O O O O Si Si O O O O O Si Si O Si O O O O O Si Si Si O Si Si Si Si O O O O O O Si O O O O O O O O O O Si Si Si O O Si O O Si O O O Si O O O O O Hf O O Hf O O O O Hf O O O O O O O Hf O Hf O Hf O O Hf O O Hf Hf Hf Hf O Hf Hf O O Hf O O Hf O O O O O O Hf Hf O Hf O O O O O Hf Hf Hf O O Hf O Hf O O Hf O O O O La Sn La O O O O O O La La O O La O Sn O O La O", "tags": "101101000001100010010001011001010111111110001101100101011110111010010001211112222122122111112211122211121112211212122121211121121212222212211222111111111111111111111", "positions_angstrom": [[2.84, 7.196, 9.641], [8.428, 9.501, 7.302], [1.273, 2.479, 9.497], [0.92, 6.05, 13.204], [6.46, 1.243, 5.826], [7.34, 8.342, 9.643], [7.334, 5.438, 5.543], [0.918, 10.482, 6.34], [5.293, 10.36, 8.07], [8.407, 6.592, 6.001], [3.147, 2.494, 5.909], [0.951, 3.696, 11.927], [6.497, 8.068, 11.055], [2.041, 4.934, 5.879], [6.105, 4.55, 7.792], [6.341, 0.931, 7.418], [5.175, 10.436, 9.656], [0.314, 2.493, 8.152], [7.405, 8.448, 7.998], [1.971, 9.84, 10.165], [0.814, 1.424, 7.062], [8.409, 8.034, 5.17], [5.873, 8.886, 7.609], [4.788, 5.404, 9.781], [0.693, 5.272, 6.747], [6.192, 0.348, 10.824], [5.467, 1.387, 11.83], [3.574, 0.929, 5.954], [9.287, 2.164, 8.546], [5.249, 2.842, 9.711], [3.861, 0.274, 7.43], [3.28, 9.884, 12.708], [2.281, 0.068, 5.442], [0.707, 9.534, 9.199], [3.778, 5.694, 15.879], [1.585, 5.322, 12.01], [3.161, 5.654, 11.783], [1.306, 6.79, 9.416], [9.054, 1.299, 9.889], [9.529, 3.588, 12.029], [1.928, 10.02, 11.854], [7.872, 6.982, 7.493], [10.147, 10.115, 5.391], [5.003, 0.852, 5.156], [6.464, 9.564, 11.769], [0.246, 8.011, 9.586], [0.218, 3.897, 7.411], [4.882, 2.846, 11.321], [3.254, 2.831, 11.293], [9.927, 5.966, 5.976], [1.153, 6.205, 7.974], [4.942, 7.644, 10.986], [7.592, 0.254, 5.165], [0.789, 9.07, 12.526], [3.555, 4.084, 7.919], [7.539, 0.865, 10.144], [1.708, 5.687, 17.874], [8.993, 4.937, 11.447], [1.716, 2.422, 11.075], [6.264, 4.364, 6.161], [3.933, 6.47, 10.592], [9.971, 10.471, 9.681], [0.884, 5.786, 10.588], [4.898, 4.13, 8.833], [9.509, 2.228, 11.128], [6.743, 2.852, 5.711], [3.355, 4.049, 6.294], [3.244, 0.269, 15.415], [0.94, 9.397, 7.544], [4.732, 4.597, 5.605], [8.635, 9.6, 5.693], [7.256, 7.095, 12.025], [6.017, 9.166, 21.66], [10.916, 0.413, 15.863], [5.294, 5.618, 15.307], [4.57, 1.92, 17.708], [11.132, 3.914, 17.973], [8.786, 0.42, 23.419], [3.488, 9.164, 21.453], [2.246, 2.166, 23.042], [8.786, 7.422, 23.431], [7.399, 3.733, 19.315], [8.786, 3.915, 23.426], [6.343, 3.92, 23.468], [5.917, 0.266, 18.166], [6.342, 7.414, 23.47], [6.022, 2.168, 21.654], [9.625, 7.5, 19.694], [9.943, 0.394, 19.778], [4.58, 3.961, 19.723], [4.247, 5.932, 17.515], [6.787, 6.032, 18.523], [7.491, 2.167, 23.048], [11.264, 9.166, 21.662], [9.375, 5.727, 15.804], [2.091, 3.827, 19.472], [8.497, 2.096, 19.29], [6.344, 0.419, 23.47], [8.737, 5.675, 21.47], [7.49, 9.166, 23.051], [7.288, 1.729, 17.502], [4.647, 7.359, 19.679], [11.148, 0.45, 17.833], [2.241, 5.667, 23.044], [3.311, 2.203, 19.348], [3.092, 9.16, 19.357], [10.539, 7.474, 16.151], [4.903, 7.416, 21.939], [7.486, 5.667, 23.051], [1.97, 2.212, 17.451], [2.125, 0.503, 19.369], [10.15, 7.418, 21.953], [6.862, 8.791, 18.696], [8.736, 9.168, 21.466], [8.41, 5.455, 19.46], [6.02, 5.668, 21.651], [11.598, 3.92, 23.473], [7.821, 4.321, 15.811], [3.539, 7.42, 23.417], [7.326, 0.485, 19.7], [11.266, 5.67, 21.658], [3.237, 5.641, 19.343], [8.572, 9.352, 19.464], [4.643, 0.417, 19.822], [4.906, 3.918, 21.936], [4.34, 9.182, 17.852], [9.901, 3.891, 19.79], [3.493, 2.169, 21.453], [8.114, -0.074, 14.572], [3.539, 3.914, 23.41], [5.674, 7.564, 17.73], [4.908, 0.417, 21.937], [10.154, 3.919, 21.951], [11.599, 0.418, 23.471], [11.269, 2.17, 21.659], [2.244, 9.164, 23.043], [2.041, 7.396, 19.657], [10.156, 0.418, 21.948], [3.539, 0.414, 23.407], [7.608, 7.171, 16.412], [11.08, 7.299, 18.137], [3.49, 5.673, 21.458], [11.597, 7.415, 23.475], [8.741, 2.172, 21.464], [6.211, 9.638, 16.361], [9.672, 7.233, 12.092], [3.431, 2.16, 15.983], [6.833, 5.111, 13.672], [5.171, 2.158, 14.965], [9.307, 9.675, 17.593], [9.657, 5.618, 17.916], [5.563, 3.961, 12.166], [10.572, 4.101, 16.01], [3.176, 4.165, 15.895], [6.075, 3.956, 17.34], [9.078, 2.056, 15.494], [1.382, 1.097, 11.886], [9.915, 2.162, 17.834], [5.273, 0.06, 14.168], [1.561, 9.077, 17.785], [8.161, 9.092, 15.996], [9.004, 3.243, 13.472], [8.869, 6.388, 13.985], [1.729, 8.92, 14.994], [3.008, 7.008, 15.404]]}, "run_times": ["melt and quench of 2 cells with the learned potential PET-MAD, 64 runs (165 atoms): 2,073 to 5,273 s each on 4 vCPUs (AMD EPYC, Intel Xeon).", "r²SCAN relaxation, 128 runs (165 atoms): 131 to 2,076 s each on 16 vCPUs (AMD EPYC, Intel Xeon).", "HSE06 single point, 4 runs (165 atoms): 405 to 463 s each on 16 vCPUs (AMD EPYC)."]}